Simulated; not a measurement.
{"formula": "Zr3TiO8", "space_group": "I-42m", "property": "surface energy and band edges", "of": {"face": "(1 1 2)", "terminations": ["2 O, with O at 0.13 Å beneath it as cut", "O, with O at 0.33 Å and 2 O at 0.56 Å beneath it as cut"]}, "method": {"name": "r²SCAN on a slab, with HSE06 for the band edges that are marked so", "program": "dft", "known_error": "In our tests on ten faces, ionisation energies were on average 0.4 eV off in HSE06 and 0.8 in r²SCAN, and up to 1.1 and 1.7 too low (MgO), and seven faces' affinities 0.3 and 0.4 eV off on average, and up to 0.9 and 1.2; the surface energy is untested."}, "notes": ["The cut breaks 13.3 Zr–O (2.05 to 2.44 Å) and 4.4 Ti–O (1.85 to 2.66 Å) bonds per nm², for the two new faces together.", "The slab's two sides differ, so its energy and stress are their means, and any pair of numbers is in the order of the terminations.", "The slab is bare and stoichiometric. A learned potential (PET-OMat) chose its cut and starting positions, from which r²SCAN relaxed it, with its middle held. A reconstruction may have been missed.", "The remaining notes are on the crystal's structure and ground state.", "In a wide-gap oxide of Ti, V, Nb, Ta, Mo or W, the gap in r²SCAN is typically 0 to 15% below the measured edge of absorption, by our tests."], "values": {"mean_surface_energy_J_per_m2": 1.27, "ionisation_energy_eV": [7.54, 7.23], "electron_affinity_eV": [3.66, 3.35], "ionisation_energy_hse06_eV": [8.26, 7.94], "electron_affinity_hse06_eV": [3.13, 2.81], "mean_tensile_surface_stress_averaged_over_directions_N_per_m": 4.3, "outer_atoms_move_out_from_slab_middle_A": [{"O": 0.16}, {"O": 0.2}]}, "structure": {"cell": {"a": 5.041, "c": 10.462}, "sites": [["Zr", "2a", 0, 0, 0], ["Zr", "4d", 0, 0.5, 0.25], ["Ti", "2b", 0, 0, 0.5], ["O", "8i", 0.2073, 0.2073, 0.1572], ["O", "8i", 0.2222, 0.2222, 0.4085]], "relaxed_in": "r²SCAN", "starting_structure": "a calculated one from the Materials Project", "slab": {"atoms": 144, "thickness_A": 17.7, "surface_cell": {"a": 7.13, "b": 12.66, "gamma": 90.0}}}, "ground_state": {"method": "r²SCAN", "program": "dft", "energy_above_hull_meV_per_atom": 22, "magnetic_order": "none"}, "notes_on_the_results": {"notes": ["Relaxing forms new Ti–O bonds of 1.82 Å in place of severed ones, and doubles the face's cell."]}, "run_times": {"this_property": ["The learned potential PET-OMat, first guess at the structure, which DFT may not use (12 atoms): 7 s on 4 vCPUs (Intel Xeon).", "The learned potential PET-OMat, screening and relaxations of candidate slabs, 3 runs (at most 128 atoms): from 2.4 min (1 face) to 7.1 min (12 faces) on 16 vCPUs, summing to 12 min.", "r²SCAN single point, 8 runs: from 9 s (12 atoms, 80 k-points) to 28 s (36 atoms, 16 k-points, cell with vacuum) on 4 vCPUs, summing to 2.2 min.", "r²SCAN single point, 6 runs (cell with vacuum): from 16 s (96 atoms, 2 k-points) to 78 s (144 atoms, 6 k-points) on 16 vCPUs (AMD EPYC), summing to 3.8 min.", "r²SCAN single point (96 atoms, 6 k-points, cell with vacuum): 4 s on one H100 GPU.", "r²SCAN relaxation in a fixed cell, 6 runs (cell with vacuum): from 12 s (24 atoms, 16 k-points, 5 steps) to 3.5 min (144 atoms, 6 k-points, 10 steps) on 16 vCPUs, summing to 6.0 min.", "r²SCAN single point with band energies, 3 runs (cell with vacuum): from 22 s (36 atoms, 16 k-points, bands at 24 k-points) to 3.8 min (144 atoms, 6 k-points, bands at 17 k-points) on 16 vCPUs (AMD EPYC), summing to 5.1 min.", "r²SCAN single point with band energies (12 atoms, 75 k-points, bands at 1 k-point): 6 s on 4 vCPUs (AMD EPYC).", "HSE06 single point with band energies (12 atoms, 75 k-points, bands at 6 k-points): 37 s on 16 vCPUs (Intel Xeon).", "HSE06 single point, 3 runs (cell with vacuum): from 68 s (24 atoms, 9 k-points) to 23 min (96 atoms, 2 k-points) on 16 vCPUs (AMD EPYC), summing to 29 min.", "Together these used 15 vCPU-hours and 4 s of an H100.", "These runs were for 3 cuts of its faces together."]}}